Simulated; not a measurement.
{"formula": "Cu4Au4Sn", "space_group": "I4/m", "property": "relaxed structure and formation energy", "method": {"name": "r²SCAN", "program": "dft", "known_error": "On alloys and other crystals with few anions or none in our tests, it missed measured formation enthalpies by 0.05 eV per atom and volumes by 1.5% on average. Its competing phases and elements may have used any of our builds. Put on one zero, their energies agreed within 0.13 meV per atom in nine of ten, but about one magnetic run in fifty ended in another state."}, "notes": ["A learned potential took the relaxation's first steps, and DFT finished it. No distortion of lower symmetry was looked for, except any that an order of spins or orbitals brings, so the crystal may be unstable against one.", "The values with spin–orbit coupling rest on a further run, with no atom moved. All the others leave it out.", "The hull is built from a list of measured and predicted phases of these elements, in the same method. Most of those were relaxed by a learned potential and then loosely by DFT, which in a few left the potential's cell as it was.", "In our tests the cohesive energies of 22 transition metals missed by 0.4 eV per atom on average, and a compound carries its elements' errors in proportion.", "The states at the Fermi level are averaged over about 0.1 eV.", "The formation energy is relative to fcc Cu, fcc Au and grey Sn.", "Our list of phases has no other structure of this formula, so none was compared.", "r²SCAN puts grey tin, the reference for Sn, about 0.1 eV per atom too far below white tin, the metal (against the real difference in Mehl et al., arXiv:2010.07168). So a metal's formation energy can be about 0.1 eV too high for each Sn atom, as our fit to measured intermetallics also finds, with a wide scatter. That changes its energy above the hull only where elemental Sn is a competing phase."], "values": {"formation_energy_eV_per_atom": 0.017, "energy_above_hull_meV_per_atom": 86, "cohesive_energy_eV_per_atom": 3.6, "band_gap_eV": 0.0, "states_at_fermi_level_per_eV_per_atom": 0.32, "unenhanced_sommerfeld_coefficient_mJ_per_K2_per_mol_of_atoms": 0.76, "density_g_per_cm3": 13.56, "volume_Å3_per_atom": 15.79, "magnetic_order": "none", "formation_energy_with_spin_orbit_eV_per_atom": 0.013, "band_gap_with_spin_orbit_eV": 0.0, "states_at_fermi_level_with_spin_orbit_per_eV_per_atom": 0.32, "dimensions_of_bonding": 3, "is_polar": false, "nearest_neighbours_Å": {"Cu–Cu": 2.36, "Cu–Au": 2.6, "Cu–Sn": 2.92}, "neighbours": {"Cu": "5 Cu (1 at 2.36 and 4 at 2.75 Å), 5 Au at 2.60 to 2.97 Å and 1 Sn at 2.92 Å", "Au": "5 Cu at 2.60 to 2.97 Å, 4 Au (2 at 2.88 and 2 at 2.92 Å) and 2 Sn at 2.99 Å", "Sn": "4 Cu at 2.92 Å and 8 Au at 2.99 Å [distorted cuboctahedron]"}, "lowest_mixture_of_other_formulas": [{"formula": "CuAu", "space_group": "P4/mmm", "share_of_atoms": 0.556, "formation_energy_eV_per_atom": -0.055, "structure_is_from": "the Materials Project"}, {"formula": "Cu3Au", "space_group": "Pm-3m", "share_of_atoms": 0.222, "formation_energy_eV_per_atom": -0.041, "structure_is_from": "the Materials Project"}, {"formula": "AuSn", "space_group": "P6_3/mmc", "share_of_atoms": 0.222, "formation_energy_eV_per_atom": -0.13, "structure_is_from": "the Materials Project"}], "energy_above_that_mixture_meV_per_atom": 86}, "structure": {"cell": {"a": 8.054, "c": 4.382}, "sites": [["Cu", "8h", 0.0424, 0.36, 0], ["Au", "8h", 0.2863, 0.636, 0], ["Sn", "2a", 0, 0, 0]], "relaxed_in": "r²SCAN", "before_relaxation": {"source": "a calculated one from the Alexandria database", "space_group": "I4/m", "cell": {"a": 8.309, "c": 4.252}, "sites": [["Cu", "8h", 0.0256, 0.3562, 0], ["Au", "8h", 0.2981, 0.6463, 0], ["Sn", "2a", 0, 0, 0]]}}, "notes_on_the_results": {"notes": ["No lower state came from starting with parallel spins."]}, "run_times": {"relaxation_and_ground_state": ["The learned potential PET-MAD, first guess at the structure, which DFT may not use (9 atoms): 12 s on 4 vCPUs (AMD EPYC).", "r²SCAN single point, 5 runs (9 atoms): from 15 s (81 k-points, spin-polarised) to 36 s (648 k-points) on 4 vCPUs (Intel Xeon), summing to 2.0 min.", "r²SCAN relaxation, 2 runs (9 atoms, 320 k-points): 7 s (2 steps) and 14 s (9 steps) on 16 vCPUs (Intel Xeon).", "r²SCAN single point with band energies (9 atoms, 320 k-points, bands at 201 k-points): 16 s on 16 vCPUs (Intel Xeon).", "r²SCAN single point with density of states (9 atoms, 192 k-points, 1,536-point k-mesh for the density of states): 15 s on 16 vCPUs (Intel Xeon).", "r²SCAN+SOC single point with density of states (9 atoms, 192 k-points, 1,536-point k-mesh for the density of states): 45 s on 16 vCPUs (Intel Xeon).", "Together these used 35 vCPU-minutes."]}}